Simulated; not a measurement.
{"formula": "Ti7Zn3", "space_group": "C2/m", "property": "orbital make-up of the electronic states", "method": {"name": "r²SCAN, with Löwdin's projections of the states", "program": "our DFT code", "known_error": "In our tests on 61 crystals, our DFT code and VASP agreed within 0.05 eV on a centre and 1 point on a share nine times in ten, but another choice of orbitals often changes a share by 10 to 60% of itself, and typically moves a centre by 0.1 eV, or by 0.3 for an early metal's d and 0.7 for a metal's p."}, "notes": ["Our DFT code projects the states on free atoms' orbitals, made orthogonal by Löwdin's method, and our own script averages over energy, so counts and shares are approximate.", "A shell's centre is the mean energy of the middle 80% of its filled states, over all its element's atoms, and its marks are the means around their 10% and 90% points. Its count includes its share of the bonds, so a formally empty shell has one too.", "In our tests against measurement (in arXiv:1505.05245 and arXiv:2007.11150), r²SCAN put the d states of Zn and Cd 1.6 to 3.2 eV too high.", "Energies are from the Fermi level, and states are counted down to −17 eV. A shell may have gaps between its marks, so its centre is a mean and needn't be a level. Weight in a distant band can pull a mark far out, and the centre too.", "Densities of states are of both spins, and are converged to about 5%, except beside narrow peaks and in dips. Those at the Fermi level are averaged over about 0.1 eV, so beside a steep edge they take in its tail.", "The rest of the states lies in shells that aren't named, such as most elements' outer s, or in no orbital, as between the atoms. Most metals' empty p shells aren't projected on, so their neighbours' counts and shares take in part of that weight.", "The remaining notes are on the crystal's structure and ground state.", "r²SCAN can give a metal moments that are too large, or that the real one lacks, and can choose the wrong order."], "values": {"filled_shells": {"Ti 3d": {"electrons_per_atom": 3.1, "centre_eV": -1.19, "lower_mark_eV": -3.2, "upper_mark_eV": -0.3}, "Zn 3d": {"electrons_per_atom": 9.9, "centre_eV": -7.08, "lower_mark_eV": -7.4, "upper_mark_eV": -6.9}}, "states_at_the_fermi_level_per_eV_per_atom": 0.7, "mean_states_per_eV_per_atom_in_ranges_from_the_fermi_level": {"−1.5 to 0 eV": 1.16, "−0.3 to 0 eV": 0.83, "0 to 0.3 eV": 0.75, "0 to 1.5 eV": 0.94}, "shares_at_the_fermi_level_percent": {"Ti 3d": 86, "Zn 3d": 1, "the rest": 14}, "states_at_the_fermi_level_per_eV_per_atom_of_its_element": {"Ti 3d": 0.86, "Zn 3d": 0.015}}, "structure": {"cell": {"a": 14.331, "b": 4.004, "c": 5.666, "beta": 98.29}, "sites": [["Ti", "2a", 0, 0, 0], ["Ti", "4i", 0.2008, 0, 0.5859], ["Ti", "4i", 0.3985, 0, 0.2141], ["Ti", "4i", 0.4035, 0, 0.7154], ["Zn", "2c", 0, 0, 0.5], ["Zn", "4i", 0.2016, 0, 0.0881]], "relaxed_in": "r²SCAN", "starting_structure": "a calculated one from the Alexandria database"}, "ground_state": {"method": "r²SCAN", "program": "our DFT code", "energy_above_hull_meV_per_atom": 38, "magnetic_order": "antiferromagnetic"}, "notes_on_the_results": {"notes": ["Within 1.5 eV of the Fermi level the density of states, per eV and atom and averaged over about 0.1 eV, is highest (1.47) at −1.00 eV. It stays above half of that from −1.78 to −0.08 eV, which reaches beyond those 1.5 eV. Within 1.5 eV of the Fermi level it is lowest (0.70) at the Fermi level."]}, "run_times": {"this_property": ["Our DFT code, r²SCAN single point with density of states (20 atoms, 9×9×9 k-mesh, 17×17×17 k-mesh for the density of states, spin-polarised): 16 min on 16 vCPUs (AMD EPYC)."]}}